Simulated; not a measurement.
{"material": "amorphous Si₅₂C₂₃H₁₈B₇ at 1.902 g/cm³", "nominal_atomic_percent": {"B": 7.0, "C": 23.0, "H": 18.0, "Si": 52.0}, "how_its_cells_were_made": "Learned potentials (NEPs) cooled 6 melts of about 114 atoms (starting temperature 3000 to 3500 K) at 6.5 to 31 K/ps, at the stated density. Of several coolings of each, the amorphous one of lowest energy was annealed by the learned potential PET-MAD. The amorphous ones were 2 from NEP89 and 4 from the NEP fitted to PBEsol. VASP, in r²SCAN+rVV10 without spin, then relaxed each glass's atoms at 0 K. Springs hindered gas molecules from forming while it was hot. The density is an input. So fast a quench leaves far more dangling bonds than a real film has, and the composition may really crystallise or unmix.", "cell": "Number 2 of 6. One cell's values scatter about the glass's.", "atoms_in_the_cell": {"B": 8, "C": 26, "H": 20, "Si": 58}, "structure": {"method": "A learned potential's quench, last relaxed in r²SCAN+rVV10 by our DFT code.", "cubic_cell_side_angstrom": 12.137, "positions_angstrom": {"B": [[10.92, 10.76, 10.86], [7.67, 7.32, 0.84], [4.97, 0.57, 7.16], [8.85, 2.52, 5.69], [8.35, 4.68, 8.12], [8.57, 5.02, 2.7], [3.99, 2.94, 7.56], [2.23, 0.77, 0.66]], "C": [[6.47, 5.19, 5.4], [8.57, 11.32, 0.62], [7.42, 9.38, 8.05], [7.0, 0.52, 3.45], [8.75, 1.29, 10.9], [9.68, 1.71, 4.68], [7.62, 4.06, 11.84], [9.83, 4.91, 1.66], [5.08, 2.85, 3.68], [7.48, 3.53, 8.99], [8.91, 6.98, 0.05], [9.55, 7.57, 9.64], [9.99, 4.3, 10.62], [9.73, 10.72, 9.8], [4.85, 1.74, 8.05], [5.56, 11.66, 6.36], [7.43, 0.3, 8.5], [7.31, 2.25, 6.03], [9.21, 1.94, 1.53], [7.34, 4.01, 2.74], [6.3, 1.66, 0.73], [11.9, 6.52, 11.9], [8.08, 11.33, 5.58], [11.38, 12.12, 11.65], [11.03, 9.43, 11.68], [9.96, 11.56, 3.27]], "H": [[11.52, 3.1, 0.62], [7.72, 8.54, 5.52], [4.36, 3.62, 6.65], [10.07, 9.21, 7.35], [10.21, 5.0, 5.67], [9.4, 9.06, 2.06], [6.6, 7.21, 3.42], [4.79, 8.47, 11.81], [2.47, 2.81, 10.66], [0.72, 6.15, 7.61], [4.12, 5.57, 8.74], [6.87, 6.47, 1.11], [3.63, 7.91, 6.5], [11.17, 7.32, 2.31], [8.78, 6.42, 6.05], [8.63, 5.9, 3.51], [7.34, 8.46, 1.08], [0.38, 5.31, 2.17], [11.84, 10.2, 7.12], [2.97, 3.21, 8.12]], "Si": [[6.29, 11.69, 9.95], [10.52, 7.67, 11.31], [8.09, 8.06, 10.8], [9.08, 5.12, 12.08], [0.98, 0.09, 4.96], [11.62, 11.59, 6.63], [9.11, 0.32, 9.33], [9.82, 5.66, 9.12], [6.86, 2.1, 7.91], [0.57, 11.82, 0.89], [6.58, 3.53, 4.69], [3.86, 3.89, 0.88], [11.37, 6.05, 1.56], [2.89, 5.54, 11.68], [7.55, 5.84, 6.71], [5.38, 4.46, 2.66], [9.73, 0.67, 0.2], [7.24, 11.08, 7.21], [6.93, 8.12, 6.72], [5.66, 6.34, 4.22], [9.1, 10.03, 11.53], [1.09, 2.48, 5.33], [0.72, 5.23, 10.82], [8.88, 10.43, 2.3], [8.57, 3.09, 10.49], [11.38, 2.28, 3.83], [4.61, 5.94, 10.11], [8.86, 1.01, 3.13], [4.96, 10.47, 4.97], [7.14, 10.75, 3.91], [2.34, 2.4, 1.88], [1.48, 7.42, 12.02], [6.91, 0.64, 5.3], [7.58, 2.95, 1.19], [5.13, 2.49, 11.59], [9.33, 9.19, 8.63], [5.62, 1.33, 2.47], [9.78, 11.9, 5.14], [4.43, 0.99, 9.84], [11.56, 3.39, 11.03], [11.73, 0.07, 2.98], [0.01, 1.16, 10.4], [3.33, 2.14, 4.06], [2.33, 1.32, 10.85], [3.18, 11.86, 4.22], [6.36, 9.32, 9.63], [9.74, 3.99, 6.68], [12.12, 5.24, 8.54], [7.3, 0.37, 11.88], [6.31, 4.2, 10.47], [0.65, 9.6, 0.22], [10.5, 3.22, 1.9], [4.82, 8.18, 5.63], [11.17, 1.09, 8.29], [3.6, 0.18, 1.99], [1.99, 8.92, 10.25], [4.37, 8.29, 10.37], [11.87, 3.15, 7.33]]}}, "density": {"method": "It's an input.", "g_per_cm3": 1.9}, "pressure": {"method": "The static pressure at that density, in r²SCAN+rVV10 by our DFT code.", "known_error": "It was within 1.5 GPa of VASP's in 19 films. It depends on the quench, and isn't a prediction of a deposited film's stress.", "gpa": -2.3}, "thermal_conductivity": {"method": "Calculated by the harmonic theory of Allen and Feldman, in r²SCAN+rVV10 without spin, by our plane-wave PAW DFT code. That relaxed the cell's atoms again at its volume, to 0.003 eV/Å, and found its force constants by perturbation theory, at 500 eV and the k-point (¼, ¼, ¼). They were interpolated to 4×4×4 wavevectors. The long-ranged forces of the Born charges are left out in this cell, where the filled and empty levels at that k-point, which may be a defect's, lie within 0.5 eV, and the levels there are smeared by 0.05 eV. A mode's diffusivity sums its couplings to the others by the heat flux, and we gave that sum's delta function a Gaussian's standard deviation of 1.4 meV, which is four spacings of the lower half of the modes. The modes have Bose–Einstein statistics, and the structure is frozen at every temperature. Anharmonicity, the long free paths of sound waves, any electrons' heat and a film's interfaces are left out.", "known_error": "It failed its check, and can read far too low. For 17 films of silicon nitride, silicon and carbon at room temperature, it gave a median 0.7 of the measured value, and 0.4 to 1.0 for eight in ten. It told them apart no better than one constant does. Hydrogenated silicon came out at a third of the measured value, and a bulk diamond-like carbon at under a tenth. Three carbon films read 0.8 to 1.5 at room temperature, and 0.4 to 0.9 at 100 K.", "cautions": ["Some of these results are doubtful; see the notes after them."], "at_300_k_w_per_m_k": 0.541, "along_x_y_and_z_at_300_k_w_per_m_k": [0.501, 0.565, 0.556], "by_temperature_w_per_m_k": {"100 K": 0.277, "150 K": 0.39, "200 K": 0.462, "250 K": 0.509, "300 K": 0.541, "400 K": 0.578, "500 K": 0.598, "600 K": 0.61}, "notes_on_the_results": {"cautions": ["In this cell, halving or doubling the Gaussian changes the value at 100 K by 11%."]}}, "run_times": ["r²SCAN+rVV10 relaxation, perturbation theory and Allen–Feldman sums in our DFT code (112 atoms): 1,436 s on 16 vCPUs (AMD EPYC)."]}